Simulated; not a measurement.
{"molecule": "WSF3", "what": "How trifluorosulfidotungsten ionises, takes up an electron and breaks into ions, in the gas", "formula": "F3SW", "about": "Each species is calculated as one molecule in vacuum, in its lowest form found. Molecules are chosen to fill series, and some have never been made.", "series": ["The ions of WSFₙ, in the gas", "Ions by the loss of S from WSFₙ, in the gas", "Ions by the loss of F from WSFₙ, in the gas"], "method": {"program": "PySCF 2.15.1, with density fitting. Our own code converges most of its orbitals, by direct minimisation, moves the atoms, and does some of its sums in a faster order.", "structures": "Relaxed in ωB97X-D3(BJ) and def2-TZVP (def2-SVP on C and H past 12 atoms), with core potentials beyond Kr, and with diffuse s and p functions for an anion. Differences of its forces gave the harmonic vibrations. Hirshfeld's charges and spins rest on spherical, spin-restricted Hartree–Fock atoms in their ground configurations, with fractional fillings.", "search": "A neutral's shapes, conformers and spins were searched with the learned potential OrbMol-v2, and then with DFT. Each ion was relaxed in its likely spins, first in def2-SVP, from the neutral's structure, from forms that the potential proposed and, with up to 8 atoms, from stretched and bent ones. It's the lowest form that any start reached, even if its bonds changed. Other isomers weren't searched for, and may lie lower.", "energies": "Differences of single points on those structures, with all electrons and scalar relativity (X2C), in x2c-TZVPPall with diffuse s, p and d functions (on H, x2c-TZVPall with a diffuse s). Each electronic state is the lowest found in ωB97X-D3(BJ), and the other methods start from it. Open shells are unrestricted, and so is a singlet where that was found to lower it. The main method is ωB97M-V, whose VV10 term is added after convergence, and B2GP-PLYP is a double hybrid. Each species has the spin that is lowest in ωB97M-V, unless all three other functionals put another lower. PBE0, and r²SCAN more so, tend to spread a hole or an extra electron too widely, which makes such ions too stable. An anion counts only if it holds its electron, in ωB97M-V and at its own structure, since the energy of one that doesn't depends on the basis.", "CCSD(T)": "On BHandHLYP's determinant of the same state, in x2c-QZVPPall with diffuse s to f functions (on H, x2c-TZVPPall with diffuse s and p). The empty orbitals are cut to the natural ones with fillings over about 10⁻⁴, and MP2 adds the rest. The valence is correlated, with the outer core of groups 1 to 12 and the filled d shell of groups 13 and 14. It isn't extrapolated to a complete basis.", "shared_terms": "Every method's value includes the same spin–orbit shift, from two-component X2C with Boettger's screening, in a split-valence basis, with 30% exact and 70% non-collinear Slater exchange, whose spin part is scaled where a transition metal's spin would otherwise change. In tests that scaling itself lowered a state by up to 0.14 eV (2% of an ionisation energy), and which states had it isn't recorded. The shift can also miss much of a degenerate level's lowering, which matters most in small radicals of heavy metals. Adiabatic values and thresholds are for 0 K, with the same unscaled zero-point energies. Vertical ones have none. An affinity is positive where the anion lies below the neutral.", "neutrals_whose_search_was_refined_in_PBE0-D3(BJ)_in_dft": ["WF3"]}, "checks_against_measurements": ["On 24 measured vertical ionisation energies of transition metals' compounds (d⁰ and d¹⁰ halides and oxides, metallocenes and two carbonyls), ωB97M-V is off by a mean of 0.22 eV (2.3%), which passes the limit of 5% that was set beforehand, as do its trends. It had no case like this one, so this counts as unchecked.", "On 23 measured adiabatic ionisation energies of transition metals' compounds (small oxides, carbonyls, Cp compounds and three monofluorides), ωB97M-V is off by a mean of 0.22 eV (2.9%), which passes the limit of 5% that was set beforehand, as do its trends. It had no case like this one, so this counts as unchecked.", "On 36 measured adiabatic electron affinities of transition metals' compounds (mostly oxides and carbonyls, with only two halides), ωB97M-V is off by a mean of 0.20 eV (9.8%), which passes the limit of 12% that was set beforehand, as do its trends. It had no case like this one, so this counts as unchecked.", "On 14 measured vertical detachment energies (two thirds of them of metal halides' closed-shell anions), ωB97M-V is off by a mean of 0.13 eV (2.7%), but that is too few to judge. It gave no value for 1 more. Its mean signed error is -2.0%, and its largest is 0.22 eV. Its differences between related molecules are 17% off, and 5 of the 5 that are clearly not zero have the right sign. The other methods' mean errors are PBE0-D3(BJ) 11.1% on 14, r²SCAN-D4 15.0% on 14, B2GP-PLYP-D3(BJ) 5.4% on 14, CCSD(T) 1.2% on 14.", "On 16 measured thresholds of dissociative ionisation (of halomethanes, three hydrides and three carbonyls), ωB97M-V is off by a mean of 0.25 eV (2.1%), which passes the limit of 3% that was set beforehand, as do its trends. It had no case like this one, so this counts as unchecked.", "Vertical affinities and the other thresholds have no check of their own."], "check_of_the_search": "120 of these molecules, of up to 25 atoms, were drawn at random and calculated again from other starts, with twice the search. Of 63 main-group ones, 59 kept their ionisation energies and adiabatic affinity within 0.05 eV (about 0.5% of an ionisation energy), and in 1 a value changed by over 0.2 eV or only one search found the ion. Of 57 with a transition metal, 54 kept their ionisation energies and adiabatic affinity within 0.05 eV (about 0.5% of an ionisation energy), and in none a value changed by over 0.2 eV or only one search found the ion.", "check_in_a_second_code": "Psi4 1.11 repeated ωB97M-V's single points for 56 small molecules drawn at random, from its own first guess and with no search for the electronic state. Of 99 adiabatic ionisation energies and affinities, 88 agree within 0.02 eV (about 0.2% of an ionisation energy, or 1% of an affinity), and 9 differ by over 0.1 eV. In 8 of those Psi4's total energies are the higher, as they would be if it stopped in a higher state. The median difference is 0.3 meV. ", "doubts": ["Some of these results are doubtful; see the notes after them."], "ionisation": {"vertical_ionisation_energy": {"eV": {"ωB97M-V": 9.01, "PBE0-D3(BJ)": 8.94, "r²SCAN-D4": 8.77, "B2GP-PLYP-D3(BJ)": 8.65, "CCSD(T)": 8.77}, "agreement": "They agree on its sign, and span 0.36 eV (4% of ωB97M-V's).", "of_which_eV": {"spin–orbit": 0.04}}, "adiabatic_ionisation_energy": {"eV": {"ωB97M-V": 8.1, "PBE0-D3(BJ)": 8.02, "r²SCAN-D4": 7.91, "B2GP-PLYP-D3(BJ)": 7.83, "CCSD(T)": 7.96}, "agreement": "They agree on its sign, and span 0.27 eV (3% of ωB97M-V's).", "of_which_eV": {"zero-point": 0.03, "spin–orbit": 0.01}}, "the_ion's_relaxation_from_the_neutral's_structure_in_ωB97M-V_eV": -0.91, "the_orbital_that_is_emptied_in_ωB97M-V": {"percent_on": {"W 5d": 57, "S 3p": 17, "F 2p": 13, "W 6s": 10}, "rms_radius_Å": 1.6, "without_that_electron_it_is_a": "singlet"}}, "attachment": {"vertical_electron_affinity": {"eV": {"ωB97M-V": 1.65, "PBE0-D3(BJ)": 1.51, "r²SCAN-D4": 1.33, "B2GP-PLYP-D3(BJ)": 1.39, "CCSD(T)": 1.51}, "agreement": "They agree on its sign, and span 0.32 eV (19% of ωB97M-V's).", "of_which_eV": {"spin–orbit": 0.12}}, "adiabatic_electron_affinity": {"eV": {"ωB97M-V": 2.38, "PBE0-D3(BJ)": 2.15, "r²SCAN-D4": 2.06, "B2GP-PLYP-D3(BJ)": 2.25, "CCSD(T)": 2.41}, "agreement": "They agree on its sign, and span 0.35 eV (15% of ωB97M-V's).", "of_which_eV": {"zero-point": 0.01, "spin–orbit": 0.03}}, "anion's_vertical_detachment_energy": {"eV": {"ωB97M-V": 3.19, "PBE0-D3(BJ)": 2.97, "r²SCAN-D4": 2.81, "B2GP-PLYP-D3(BJ)": 3.04, "CCSD(T)": 3.1}, "agreement": "They agree on its sign, and span 0.38 eV (12% of ωB97M-V's).", "of_which_eV": {"spin–orbit": 0.09}}, "the_ion's_relaxation_from_the_neutral's_structure_in_ωB97M-V_eV": -0.81, "the_extra_electron's_orbital_in_the_relaxed_anion_in_ωB97M-V": {"percent_on": {"W 5d": 67, "W 6s": 25, "F 2p": 4}, "rms_radius_Å": 1.5, "without_that_electron_it_is_a": "doublet"}}, "breaking": {"a_threshold_is": "The least energy that an electron has to bring, for two parts at rest in their lowest forms. An ion can appear later than that, since no barrier or rate of breaking is calculated, and attachment happens only at the molecule's resonances, which aren't calculated either. A negative threshold means that the step gives out energy. To break a bond into neutrals or an ion pair, an electron usually has to excite the molecule first, which can take several eV more than the energy given. Only the breaks that are listed were calculated, and another, such as one within a ligand or the loss of H2 or HX, may need less.", "breaks": [{"parts": [{"species": "WF3", "name": "tungsten trifluoride", "spins": {"WF3": "quartet", "WF3⁺": "singlet", "WF3⁻": "triplet"}, "in_ωB97M-V_eV": {"adiabatic ionisation energy": 8.37, "adiabatic electron affinity": 1.26}}, {"species": "S", "name": "sulfur atom", "spins": {"S": "triplet", "S⁺": "quartet", "S⁻": "doublet"}, "in_ωB97M-V_eV": {"adiabatic ionisation energy": 10.38, "adiabatic electron affinity": 2.13}}], "thresholds": [{"bond dissociation energy at 0 K": "WSF3 → WF3 + S", "eV": {"ωB97M-V": 4.83, "PBE0-D3(BJ)": 4.91, "r²SCAN-D4": 5.27, "B2GP-PLYP-D3(BJ)": 5.12, "CCSD(T)": 4.91}, "agreement": "They agree on its sign, and span 0.44 eV (9% of ωB97M-V's).", "of_which_eV": {"zero-point": -0.06, "spin–orbit": 0.03}}, {"dissociative ionisation": "e⁻ + WSF3 → WF3⁺ + S + 2 e⁻", "eV": {"ωB97M-V": 13.2, "PBE0-D3(BJ)": 13.43, "r²SCAN-D4": 13.55, "B2GP-PLYP-D3(BJ)": 13.55, "CCSD(T)": 13.42}, "agreement": "They agree on its sign, and span 0.35 eV (3% of ωB97M-V's).", "of_which_eV": {"zero-point": -0.05, "spin–orbit": -0.27}, "dissociation_energy_of_WSF3⁺_into_these_in_ωB97M-V_eV": 5.1}, {"dissociative ionisation": "e⁻ + WSF3 → WF3 + S⁺ + 2 e⁻", "eV": {"ωB97M-V": 15.21, "PBE0-D3(BJ)": 15.31, "r²SCAN-D4": 15.65, "B2GP-PLYP-D3(BJ)": 15.39, "CCSD(T)": 15.16}, "agreement": "They agree on its sign, and span 0.49 eV (3% of ωB97M-V's).", "of_which_eV": {"zero-point": -0.06, "spin–orbit": 0.04}, "dissociation_energy_of_WSF3⁺_into_these_in_ωB97M-V_eV": 7.11}, {"dissociative attachment": "e⁻ + WSF3 → WF3⁻ + S", "eV": {"ωB97M-V": 3.57, "PBE0-D3(BJ)": 3.82, "r²SCAN-D4": 4.16, "B2GP-PLYP-D3(BJ)": 3.87, "CCSD(T)": 3.6}, "agreement": "They agree on its sign, and span 0.59 eV (17% of ωB97M-V's).", "of_which_eV": {"zero-point": -0.08, "spin–orbit": 0.03}, "dissociation_energy_of_WSF3⁻_into_these_in_ωB97M-V_eV": 5.95}, {"dissociative attachment": "e⁻ + WSF3 → WF3 + S⁻", "eV": {"ωB97M-V": 2.7, "PBE0-D3(BJ)": 2.84, "r²SCAN-D4": 3.14, "B2GP-PLYP-D3(BJ)": 3.12, "CCSD(T)": 2.88}, "agreement": "They agree on its sign, and span 0.44 eV (16% of ωB97M-V's).", "of_which_eV": {"zero-point": -0.06, "spin–orbit": 0.01}, "dissociation_energy_of_WSF3⁻_into_these_in_ωB97M-V_eV": 5.08}, {"ion pair": "e⁻ + WSF3 → WF3⁺ + S⁻ + e⁻", "eV": {"ωB97M-V": 11.07, "PBE0-D3(BJ)": 11.36, "r²SCAN-D4": 11.42, "B2GP-PLYP-D3(BJ)": 11.55, "CCSD(T)": 11.39}, "agreement": "They agree on its sign, and span 0.48 eV (4% of ωB97M-V's).", "of_which_eV": {"zero-point": -0.05, "spin–orbit": -0.29}}]}, {"parts": [{"species": "WSF2", "name": "difluorosulfidotungsten", "spins": {"WSF2": "singlet", "WSF2⁺": "doublet", "WSF2⁻": "doublet"}, "in_ωB97M-V_eV": {"adiabatic ionisation energy": 8.84, "adiabatic electron affinity": 1.72}}, {"species": "F", "name": "fluorine atom", "spins": {"F": "doublet", "F⁺": "triplet", "F⁻": "singlet"}, "in_ωB97M-V_eV": {"adiabatic ionisation energy": 17.43, "adiabatic electron affinity": 3.34}}], "thresholds": [{"bond dissociation energy at 0 K": "WSF3 → WSF2 + F", "eV": {"ωB97M-V": 4.83, "PBE0-D3(BJ)": 4.92, "r²SCAN-D4": 5.14, "B2GP-PLYP-D3(BJ)": 4.86, "CCSD(T)": 4.76}, "agreement": "They agree on its sign, and span 0.38 eV (8% of ωB97M-V's).", "of_which_eV": {"zero-point": -0.06, "spin–orbit": -0.07}}, {"dissociative ionisation": "e⁻ + WSF3 → WSF2⁺ + F + 2 e⁻", "eV": {"ωB97M-V": 13.67, "PBE0-D3(BJ)": 13.59, "r²SCAN-D4": 13.75, "B2GP-PLYP-D3(BJ)": 13.67, "CCSD(T)": 13.55}, "agreement": "They agree on its sign, and span 0.20 eV (1% of ωB97M-V's).", "of_which_eV": {"zero-point": -0.05, "spin–orbit": 0.04}, "dissociation_energy_of_WSF3⁺_into_these_in_ωB97M-V_eV": 5.57}, {"dissociative ionisation": "e⁻ + WSF3 → WSF2 + F⁺ + 2 e⁻", "eV": {"ωB97M-V": 22.26, "PBE0-D3(BJ)": 22.35, "r²SCAN-D4": 22.67, "B2GP-PLYP-D3(BJ)": 22.23, "CCSD(T)": 22.09}, "agreement": "They agree on its sign, and span 0.58 eV (3% of ωB97M-V's).", "of_which_eV": {"zero-point": -0.06, "spin–orbit": -0.07}, "dissociation_energy_of_WSF3⁺_into_these_in_ωB97M-V_eV": 14.16}, {"dissociative attachment": "e⁻ + WSF3 → WSF2⁻ + F", "eV": {"ωB97M-V": 3.12, "PBE0-D3(BJ)": 3.25, "r²SCAN-D4": 3.56, "B2GP-PLYP-D3(BJ)": 3.29, "CCSD(T)": 3.11}, "agreement": "They agree on its sign, and span 0.45 eV (14% of ωB97M-V's).", "of_which_eV": {"zero-point": -0.09, "spin–orbit": -0.03}, "dissociation_energy_of_WSF3⁻_into_these_in_ωB97M-V_eV": 5.49}, {"dissociative attachment": "e⁻ + WSF3 → WSF2 + F⁻", "eV": {"ωB97M-V": 1.5, "PBE0-D3(BJ)": 1.7, "r²SCAN-D4": 1.86, "B2GP-PLYP-D3(BJ)": 1.51, "CCSD(T)": 1.42}, "agreement": "They agree on its sign, and span 0.44 eV (29% of ωB97M-V's).", "of_which_eV": {"zero-point": -0.06, "spin–orbit": -0.07}, "dissociation_energy_of_WSF3⁻_into_these_in_ωB97M-V_eV": 3.88}, {"ion pair": "e⁻ + WSF3 → WSF2⁺ + F⁻ + e⁻", "eV": {"ωB97M-V": 10.33, "PBE0-D3(BJ)": 10.37, "r²SCAN-D4": 10.46, "B2GP-PLYP-D3(BJ)": 10.32, "CCSD(T)": 10.21}, "agreement": "They agree on its sign, and span 0.25 eV (2% of ωB97M-V's).", "of_which_eV": {"zero-point": -0.05, "spin–orbit": 0.04}}]}], "notes": ["In ωB97M-V the lowest dissociative ionisation here is e⁻ + WSF3 → WF3⁺ + S + 2 e⁻, at 13.20 eV. It's the lowest in the other methods too.", "In ωB97M-V the lowest dissociative attachment here is e⁻ + WSF3 → WSF2 + F⁻, at 1.50 eV. It's the lowest in the other methods too."]}, "structures": [{"species": "WSF3", "spin": "doublet", "⟨S²⟩_in_ωB97M-V": 0.75, "starts_relaxed": {"by the learned potential": 16, "by DFT": 5}, "in_ωB97X-D3(BJ)": {"parts": [{"part": "W", "count": 1, "Hirshfeld_charge_e": 0.74, "Hirshfeld_spin": 0.79}, {"part": "S", "count": 1, "distances_Å": {"W–S": 2.098}, "Hirshfeld_charge_e": -0.18, "Hirshfeld_spin": 0.07}, {"part": "F", "count": 1, "distances_Å": {"W–F": 1.866}, "Hirshfeld_charge_e": -0.2, "Hirshfeld_spin": 0.05}, {"part": "F", "count": 2, "distances_Å": {"W–F": 1.846}, "Hirshfeld_charge_e": -0.18, "Hirshfeld_spin": 0.04}], "angles_degrees": {"F–W–F": [96, 132], "F–W–S": [105, 125]}, "zero_point_energy_eV": 0.219, "harmonic_wavenumbers_cm⁻¹": "118 157 163 206 226 597 662 692 705", "atoms_Å": "W 0.000 0.000 0.000; S 0.595 -1.865 -0.753; F -1.750 0.470 0.445; F 0.169 1.164 -1.423; F 0.670 0.055 1.720"}}, {"species": "WSF3⁺", "spin": "singlet", "spins_relaxed": ["singlet", "triplet"], "starts_relaxed": {"by the learned potential": 26, "by DFT": 10}, "in_ωB97X-D3(BJ)": {"parts": [{"part": "W", "count": 1, "Hirshfeld_charge_e": 1.06}, {"part": "S", "count": 1, "distances_Å": {"W–S": 2.047}, "Hirshfeld_charge_e": 0.17}, {"part": "F", "count": 3, "distances_Å": {"W–F": 1.798}, "Hirshfeld_charge_e": -0.08}], "angles_degrees": {"F–W–F": [112], "F–W–S": [106]}, "zero_point_energy_eV": 0.253, "harmonic_wavenumbers_cm⁻¹": "180 182 228 230 231 664 790 790 791", "atoms_Å": "W 0.000 0.000 0.000; S 0.450 -1.868 -0.707; F -1.778 0.026 0.270; F 0.515 1.163 -1.271; F 0.926 0.202 1.528"}}, {"species": "WSF3⁻", "spin": "singlet", "spins_relaxed": ["singlet", "triplet"], "electronic_energies_of_other_low_spins_over_this_one_eV": {"triplet": {"ωB97M-V": 0.24, "PBE0-D3(BJ)": 0.13, "r²SCAN-D4": 0.19, "B2GP-PLYP-D3(BJ)": 0.32}}, "starts_relaxed": {"by the learned potential": 44, "by DFT": 18}, "in_ωB97X-D3(BJ)": {"parts": [{"part": "W", "count": 1, "Hirshfeld_charge_e": 0.28}, {"part": "S", "count": 1, "distances_Å": {"W–S": 2.144}, "Hirshfeld_charge_e": -0.45}, {"part": "F", "count": 2, "distances_Å": {"W–F": 1.875}, "Hirshfeld_charge_e": -0.25}, {"part": "F", "count": 1, "distances_Å": {"W–F": 1.947}, "Hirshfeld_charge_e": -0.33}], "angles_degrees": {"F–W–F": [84, 154], "F–W–S": [100, 154]}, "zero_point_energy_eV": 0.205, "harmonic_wavenumbers_cm⁻¹": "96 160 174 242 290 534 539 628 644", "atoms_Å": "W 0.000 0.000 0.000; S 0.106 -1.799 -1.161; F -1.481 -0.385 1.084; F 1.097 1.119 -1.029; F 0.519 1.168 1.469"}}], "notes_on_the_results": {"doubts": ["CCSD(T) is unsure, since its triples move it by 0.68 eV for e⁻ + WSF3 → WF3 + S⁺ + 2 e⁻ (and over 0.6 eV for 1 more threshold).", "The doublet of WF3 lies too close to its quartet to be sure of its spin.", "The methods disagree on the spin of WF3⁺: the triplet is lower in PBE0-D3(BJ) and B2GP-PLYP-D3(BJ), by up to 0.09 eV. The relaxed WF3⁺ is taken as the singlet in every method.", "In ωB97M-V, WF3⁺ is a mixture of spins (⟨S²⟩ is 0.47, against 0.00 for a pure singlet), and no energy is corrected for that.", "In the reference determinant of B2GP-PLYP-D3(BJ), WSF2⁺ is a mixture of spins (⟨S²⟩ is 0.90, against 0.75 for a pure doublet), which makes B2GP-PLYP-D3(BJ) less sure.", "In ωB97M-V, WSF3⁻ at the neutral's structure is a mixture of spins (⟨S²⟩ is 0.45, against 0.00 for a pure singlet), and no energy is corrected for that."]}, "run_times": ["search over shapes, conformers and spins, with the learned potential OrbMol-v2, 2 runs (4 to 5 atoms): 13 to 16 s each on 4 vCPUs (AMD EPYC).", "ωB97X-D3(BJ) relaxations of a neutral species, with its vibrations, and its single points in four functionals and with spin–orbit coupling, and its ions at that structure, its Hartree–Fock orbitals and its dipole in small fields, in PySCF (5 atoms): 840 s on 8 vCPUs (AMD EPYC).", "CCSD(T) in a quadruple-zeta basis, in PySCF, 18 runs (4 to 5 atoms): 99 to 1,738 s each on 16 vCPUs (AMD EPYC, Intel Xeon).", "search over the ions' shapes, conformers and spins, with the learned potential OrbMol-v2, 3 runs (4 to 5 atoms): 17 to 23 s each on 4 vCPUs (AMD EPYC).", "ωB97X-D3(BJ) relaxations of a cation, with its vibrations, and its single points in four functionals and with spin–orbit coupling, in PySCF (5 atoms): 329 s on 8 vCPUs (Intel Xeon).", "ωB97X-D3(BJ) relaxations of an anion, with its vibrations, and its single points in four functionals and with spin–orbit coupling, in PySCF (5 atoms): 783 s on 8 vCPUs (AMD EPYC).", "ωB97X-D3(BJ) relaxations of a neutral species, with its vibrations, and its single points in four functionals and with spin–orbit coupling, and its ions at that structure, its Hartree–Fock orbitals and its dipole in small fields, in PySCF, 4 runs (1 to 4 atoms): 14 to 712 s each on 4 vCPUs (AMD EPYC).", "ωB97X-D3(BJ) relaxations of a cation, with its vibrations, and its single points in four functionals and with spin–orbit coupling, in PySCF, 4 runs (1 to 4 atoms): 10 to 756 s each on 4 vCPUs (AMD EPYC).", "ωB97X-D3(BJ) relaxations of an anion, with its vibrations, and its single points in four functionals and with spin–orbit coupling, in PySCF, 4 runs (1 to 4 atoms): 13 to 1,138 s each on 4 vCPUs (AMD EPYC).", "CCSD(T) in a quadruple-zeta basis, in PySCF, 6 runs (1 atoms): 6 to 8 s each on 4 vCPUs (AMD EPYC).", "a repeat of two charges' ωB97M-V single points, for the orbital between them, in PySCF (5 atoms): 85 s on 8 vCPUs (Intel Xeon)."]}